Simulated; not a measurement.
{"formula": "Cs2Ga2As2O7", "space_group": "Imm2", "property": "phonon spectrum", "method": {"name": "harmonic phonons by finite displacements in r²SCAN", "program": "Our DFT code for the forces and phonopy 4.13 for the interpolation, with our own scripts for the force constants and sums", "known_error": "In our tests of r²SCAN, 11 of 136 crystals with a measured structure had an imaginary mode, and in 7 crystals whose lowest mode was at 20i to 73i cm⁻¹, VASP's lay within 9 cm⁻¹ of it."}, "notes": ["The force constants are from frozen waves at 5 distinct wavevectors, on a superlattice that is at least 11 Å across.", "The LO–TO splitting is from Born charges and ε∞ found by perturbation theory in our DFT code with r²SCAN.", "The optical frequencies at Γ are without the shift of the longitudinal modes.", "The zone's boundary is listed only where a wave doubles the cell.", "The dispersion's lines are in the reciprocal axes of the conventional cell, and run from Γ up to the wave that doubles the primitive cell. A point with * is interpolated, which is least sure for the lowest branches, and can make a real mode imaginary. At ζ = 0 the longitudinal modes have their shift for that direction.", "A negative frequency is an imaginary one.", "Wavevectors q are in the reciprocal axes of the conventional cell.", "The remaining notes are on the crystal's structure and ground state.", "The gap in r²SCAN is typically 20 to 30% too narrow, by our tests."], "caution": "Some of these results are doubtful; see the notes after them.", "values": {"has_imaginary_modes": true, "most_imaginary_frequency_cm-1": -41, "most_imaginary_at": "Γ", "highest_frequency_cm-1": 840, "optical_frequencies_at_gamma_cm-1": [-41, 29, 48, 49, 52, 74, 76, 77, 110, 119, 138, 151, 168, 175, 200, 210, 221, 236, 255, 282, 284, 285, 443, 460, 472, 477, 503, 558, 563, 659, 661, 686, 726, 815, 832, 835], "highest_longitudinal_frequency_at_gamma_cm-1": 840, "frequencies_at_zone_boundary_cm-1": {"q = (0, 0, 1)": [-36, 15, 32, 43, 44, 52, 53, 61, 64, 65, 101, 105, 106, 134, 141, 153, 189, 191, 216, 232, 243, 254, 279, 285, 302, 416, 471, 477, 487, 511, 537, 600, 659, 661, 676, 790, 806, 830, 837], "q = (0, 1/2, 1/2)": [12, 17, 34, 44, 46, 53, 58, 62, 77, 82, 96, 100, 112, 117, 132, 171, 184, 191, 206, 223, 232, 272, 274, 294, 300, 431, 474, 475, 477, 494, 566, 583, 660, 660, 709, 762, 817, 832, 837], "q = (1/2, 0, 1/2)": [26, 33, 45, 52, 55, 60, 64, 66, 77, 91, 122, 124, 133, 145, 164, 164, 206, 208, 219, 219, 237, 243, 258, 290, 304, 432, 460, 483, 492, 499, 549, 565, 673, 681, 732, 787, 804, 825, 832], "q = (1/2, 1/2, 0)": [34, 39, 46, 51, 51, 65, 68, 87, 94, 101, 101, 120, 132, 153, 159, 164, 191, 204, 220, 226, 235, 244, 259, 292, 307, 421, 460, 491, 494, 497, 554, 560, 674, 682, 734, 784, 815, 816, 833]}, "dispersion_cm-1": {"(ζ, 0, 0)": {"ζ = 0": [-40, 0, 0, 0, 29, 48, 51, 53, 76, 77, 82, 113, 119, 138, 151, 168, 175, 200, 210, 226, 236, 255, 282, 285, 330, 443, 460, 473, 477, 503, 558, 563, 661, 686, 726, 763, 815, 832, 835], "ζ = 1/2*": [35, 48, 49, 53, 54, 59, 67, 77, 100, 100, 106, 118, 137, 149, 161, 162, 192, 201, 224, 225, 236, 250, 252, 287, 312, 423, 458, 485, 495, 501, 549, 564, 672, 681, 732, 792, 804, 821, 832], "ζ = 1": [-36, 15, 32, 43, 44, 52, 53, 61, 64, 65, 101, 105, 106, 134, 141, 153, 189, 191, 216, 232, 243, 254, 279, 285, 302, 416, 471, 477, 487, 511, 537, 600, 659, 661, 676, 790, 806, 830, 837]}, "(0, ζ, 0)": {"ζ = 0": [-41, 0, 0, 0, 29, 48, 49, 54, 74, 77, 88, 110, 120, 138, 151, 168, 182, 200, 210, 221, 236, 255, 284, 285, 285, 443, 460, 472, 477, 503, 563, 595, 659, 661, 686, 760, 815, 835, 840], "ζ = 1/2*": [-38, 25, 25, 31, 47, 48, 51, 60, 70, 70, 76, 108, 115, 137, 152, 153, 192, 194, 208, 226, 241, 255, 282, 285, 293, 425, 472, 477, 483, 499, 553, 598, 659, 662, 682, 771, 817, 831, 839], "ζ = 1": [-36, 15, 32, 43, 44, 52, 53, 61, 64, 65, 101, 105, 106, 134, 141, 153, 189, 191, 216, 232, 243, 254, 279, 285, 302, 416, 471, 477, 487, 511, 537, 600, 659, 661, 676, 790, 806, 830, 837]}, "(0, 0, ζ)": {"ζ = 0": [-41, 0, 0, 0, 29, 49, 52, 53, 74, 76, 83, 110, 119, 139, 151, 169, 175, 200, 210, 221, 236, 255, 282, 285, 313, 455, 460, 472, 477, 503, 558, 573, 659, 661, 726, 769, 815, 832, 835], "ζ = 1/2*": [-14, 21, 24, 43, 45, 50, 57, 66, 68, 87, 98, 105, 110, 118, 134, 165, 190, 191, 203, 225, 233, 273, 273, 287, 310, 434, 470, 474, 474, 507, 551, 588, 660, 660, 705, 779, 809, 833, 834], "ζ = 1": [-36, 15, 32, 43, 44, 52, 53, 61, 64, 65, 101, 105, 106, 134, 141, 153, 189, 191, 216, 232, 243, 254, 279, 285, 302, 416, 471, 477, 487, 511, 537, 600, 659, 661, 676, 790, 806, 830, 837]}}, "density_of_states": {"bin_width_cm-1": 50, "percent_of_modes": [10, 17, 11, 7, 10, 7, 2, 0, 3, 9, 2, 4, 0, 6, 2, 3, 8], "percent_imaginary": 0.3}, "mean_frequency_cm-1": null, "zero_point_energy_meV_per_atom": null, "vibrational_entropy_J_per_K_mol_atoms": null, "isochoric_heat_capacity_J_per_K_mol_atoms": null}, "structure": {"cell": {"a": 5.556, "b": 10.225, "c": 8.997}, "sites": [["Cs", "2a", 0, 0, 0], ["Cs", "2b", 0, 0.5, 0.152], ["Ga", "4d", 0, 0.1623, 0.4062], ["As", "4d", 0, 0.2917, 0.7297], ["O", "2a", 0, 0, 0.3278], ["O", "4d", 0, 0.1538, 0.6112], ["O", "8e", 0.2387, 0.2385, 0.846]], "relaxed_in": "r²SCAN", "starting_structure": "a calculated one, made by putting other elements into a structure from the Materials Project or the Crystallography Open Database and relaxing it with the learned potential PET-OMat"}, "ground_state": {"method": "r²SCAN", "program": "our DFT code", "energy_above_hull_meV_per_atom": 0, "magnetic_order": "none"}, "notes_on_the_results": {"notes": ["There are imaginary modes at 2 of the 5 wavevectors that were calculated. The lowest calculated mode is 41i cm⁻¹ at Γ. It has 90% of its kinetic energy on O. O moves furthest. So the crystal would distort at 0 K, unless zero-point motion prevents it. Heat can make such a structure stable, which harmonic phonons can't show.", "The sums over the modes don't count as values, since they need every mode to be real. With every imaginary mode, which is 0.3% of all, taken as a real one of the same size, the sums over the zone give a mean frequency of 316 cm⁻¹, a zero-point energy of 58.7 meV per atom, and at 298 K an entropy of 28.3 and a heat capacity of 19.7 J/(K·mol of atoms). The lowest gap in the spectrum runs from 330 to 416 cm⁻¹."]}, "run_times": {"this_property": ["Our DFT code, r²SCAN single point, 25 runs (13 atoms, 4×4×4 k-mesh): 26 to 33 s each on 4 vCPUs (Intel Xeon), summing to 13 min.", "Our DFT code, r²SCAN single point, 77 runs (26 atoms, 32 k-points): 9 to 32 s each on 16 vCPUs, summing to 26 min.", "Our DFT code, r²SCAN DFPT permittivity and Born charges with their ground state (13 atoms, 45 k-points, further k-points of its own for the field's response): 16 s on 16 vCPUs (Intel Xeon).", "phonopy, phonon spectrum and thermal properties from given force constants (13 atoms): 5 s on 4 vCPUs (AMD EPYC).", "phonopy, phonon density of states from given force constants (13 atoms): 3 s on 4 vCPUs (AMD EPYC).", "phonopy, phonon dispersion from given force constants (13 atoms): 3 s on 4 vCPUs (AMD EPYC).", "Together these used 7.8 vCPU-hours."]}}